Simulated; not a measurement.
{"formula": "Ni2Si", "space_group": "Pnma", "property": "relaxed structure and ground state", "method": {"name": "r²SCAN+D3", "program": "dft", "in_general": "The crystal is relaxed with density functional theory in a plane-wave PAW code, using r²SCAN+D3, with spin. That is r²SCAN, a meta-GGA functional, with the D3(BJ) correction for dispersion forces. DFT starts from a learned potential's guess (PET-MAD or PET-OMat) where that lies near the starting structure, and from the starting structure too where the guess goes far. A few collinear magnetic orders are tried wherever a moment survives, and the relaxation keeps the starting symmetry unless such an order lowers it. All this is at 0 K, for perfectly ordered crystals, without zero-point energy, spin–orbit coupling or a Hubbard U. D3 adds an attraction between pairs of atoms, whose strength goes by their elements and their numbers of neighbours. It is used with Becke–Johnson damping and without its three-body term. D4 has one, but its pair terms differ too, since they depend on charges and have other fitted numbers. In the binding between layers, chains or molecules, that difference outweighed the triples in about half of 38 crystals that we compared. For some elements the pairs' strength can change abruptly with the number of neighbours, which put steps of up to 75 meV per atom in the energies of their measured crystals as we scaled the cells. Such steps turned up with Cr, Mn, Fe, Co, Ni, Ge, Mo, Tc, Ru, Pd, In, Sn, W, Re, Tl and Pb, though seldom with some of them."}, "notes": ["The dispersion term of r²SCAN+D3 can change abruptly with an atom's number of neighbours. As we scaled measured crystals' cells, this put steps of up to 15 meV per atom in the energies of some with Ni. We didn't check this crystal or its elements' references for such a step. One could make its cell and energy wrong."], "structure": {"cell": {"a": 4.891, "b": 3.684, "c": 6.976}, "sites": [["Ni", "4c", 0.0427, 0.25, 0.2072], ["Ni", "4c", 0.1713, 0.25, 0.5602], ["Si", "4c", 0.2079, 0.25, 0.8863]], "relaxed_in": "r²SCAN+D3", "starting_structure": "a measured one from the Crystallography Open Database", "before_relaxation": {"space_group": "Pnma", "cell": {"a": 4.99, "b": 3.72, "c": 7.06}, "sites": [["Ni", "4c", 0.042, 0.25, 0.203], ["Ni", "4c", 0.175, 0.25, 0.563], ["Si", "4c", 0.237, 0.25, 0.886]]}}, "values": {"volume_Å3_per_atom": 10.47, "density_g_per_cm3": 7.69, "formation_energy_eV_per_atom": -0.57, "band_gap_eV": 0.0, "magnetic_order": "none"}, "measured": ["Measured at an unlisted temperature: a = 4.990 Å, b = 3.720 Å and c = 7.060 Å (Toman, Acta Crystallographica 5, 329, 1952; COD 2310985). The relaxed volume is 4.1% smaller. In the measured cell, the relaxed fractional coordinates put every atom within 0.15 Å of its measured place."], "notes_on_the_results": {"notes": ["Relaxed Ni₂Si: space group Pnma, 12 atoms in the primitive cell, 10.47 Å³ per atom, 7.69 g/cm³", "Neighbours: Ni1 has 5 Si (2 at 2.31, 1 at 2.38 and 2 at 2.54 Å) and 8 Ni at 2.52 to 2.67 Å. Ni2 has 5 Si (3 at 2.28, 1 at 2.30 and 1 at 2.65 Å) and 8 Ni at 2.53 to 2.67 Å. Si has 10 Ni at 2.28 to 2.65 Å. The shortest Si–Si distance is 3.10 Å.", "Formation energy: −0.570 eV per atom, from ferromagnetic fcc Ni (space group Fm-3m) and Si (space group Fd-3m).", "Magnetism: no moments. No lower state came from starting with parallel spins.", "Band gap (r²SCAN+D3): none, so it is a metal. The density of states at the Fermi level, averaged over about 0.1 eV, is 0.47 per eV per atom."]}, "run_times": {"this_calculation": ["r²SCAN+D3 single point, 5 runs (12 atoms): from 7 s (240 k-points, light settings) to 67 s (240 k-points, spin-polarised, light settings) on 4 vCPUs, summing to 3.2 min.", "r²SCAN+D3 relaxation (12 atoms, 288 k-points, 8 steps): 56 s on 16 vCPUs (AMD EPYC).", "r²SCAN+D3 single point with band energies (12 atoms, 360 k-points, bands at 310 k-points): 10 s on 16 vCPUs (AMD EPYC).", "s-dftd3, D3 dispersion energies at several volumes (12 atoms): 1 s on 4 vCPUs (AMD EPYC).", "Together these used 31 vCPU-minutes."]}}